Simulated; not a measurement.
{"formula": "La4TiO4Se4", "space_group": "C2/m", "property": "electric field gradients and quadrupole couplings", "method": {"name": "r²SCAN", "program": "dft", "known_error": "In our tests on 74 crystals, 83 quadrupole couplings of various elements lay typically 10% from the measured ones, and within 25% four times in five, though small ones can be far off."}, "notes": ["The gradients are for atoms at rest. Vzz is the tensor's principal value of largest size. A coupling is the size of eQVzz/h, for the isotope's tabulated quadrupole moment Q (Stone, IAEA, INDC(NDS)-0833, 2021). A site's number counts its element's sites in the structure's order."], "caution": "Some of these results are doubtful; see the notes after them.", "structure": {"cell": {"a": 16.536, "b": 3.924, "c": 10.017, "beta": 117.81}, "sites": [["La", "4i", 0.2245, 0, 0.3222], ["La", "4i", 0.4762, 0, 0.6724], ["Ti", "2a", 0, 0, 0], ["O", "4i", 0.0497, 0, 0.2126], ["O", "4i", 0.3176, 0, 0.5914], ["Se", "4i", 0.1154, 0, 0.6292], ["Se", "4i", 0.3854, 0, 0.9823]], "relaxed_in": "r²SCAN", "starting_structure": "a calculated one, made by putting other elements into a structure from the Materials Project or the Crystallography Open Database and relaxing it with the learned potential PET-OMat"}, "values": {"sites": {"La1": {"Vzz_1e21_V_per_m2": 8.28, "asymmetry": 0.82, "Vzz_axis": "at 58° to its shortest bond (to O)", "isotope": "139La", "quadrupole_coupling_size_MHz": 41.2, "highest_NQR_line_MHz": 8.2}, "La2": {"Vzz_1e21_V_per_m2": 11.7, "asymmetry": 0.2, "Vzz_axis": "at 79° to its shortest bond (to O)", "isotope": "139La", "quadrupole_coupling_size_MHz": 58.2, "highest_NQR_line_MHz": 12.4}, "Ti": {"Vzz_1e21_V_per_m2": -14.2, "asymmetry": 0.0, "isotope": "49Ti", "quadrupole_coupling_size_MHz": 84.6, "highest_NQR_line_MHz": 18.1}, "O1": {"Vzz_1e21_V_per_m2": 0.8, "asymmetry": 0.82, "isotope": "17O", "quadrupole_coupling_size_MHz": 0.496, "highest_NQR_line_MHz": 0.135}, "O2": {"Vzz_1e21_V_per_m2": 0.6, "asymmetry": 0.6, "isotope": "17O", "quadrupole_coupling_size_MHz": 0.372, "highest_NQR_line_MHz": 0.105}, "Se1": {"Vzz_1e21_V_per_m2": -2.75, "asymmetry": 0.66}, "Se2": {"Vzz_1e21_V_per_m2": -11.7, "asymmetry": 0.45}}}, "ground_state": {"method": "r²SCAN", "program": "dft", "energy_above_hull_meV_per_atom": 17, "magnetic_order": "none"}, "notes_on_the_results": {"notes": ["Where the asymmetry is near 1, Vzz's sign and axis say little.", "The remaining notes are on the crystal's structure and ground state.", "At its size, the gap in r²SCAN is typically 20 to 40% too narrow, by our tests, and can be under half the real one."]}, "run_times": {"this_property": ["r²SCAN single point with electric field gradients (13 atoms, 144 k-points): 27 s on 4 vCPUs (AMD EPYC)."]}}